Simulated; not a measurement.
{"formula": "Sb2Te3", "space_group": "R-3m", "property": "a calculation that gave no result", "of": {"calculation": "a search for hops in a learned potential", "settings": {"ion": "Te", "by": "interstitial"}}, "method": {"name": "a search for hops in a learned potential, for the crystal as relaxed in r²SCAN+rVV10", "program": "UPET 0.3.1, and the DFT code"}, "notes": ["The remaining notes are on the crystal's structure and ground state.", "The ground state's two gaps alone don't show whether spin–orbit coupling has inverted the bands.", "Without spin–orbit coupling, a narrow gap in r²SCAN+rVV10 of a compound of Sb, Te, Hg or Tl can be too wide as well as too narrow.", "With spin–orbit coupling a gap in r²SCAN+rVV10 is usually too narrow, unless the bands are inverted, so it needn't be nearer the real one than the gap without."], "caution": "The crystal's structure or ground state is in some doubt; see the notes after the results.", "structure": {"cell": {"a": 4.284, "c": 31}, "sites": [["Sb", "6c", 0, 0, 0.3971], ["Te", "3a", 0, 0, 0], ["Te", "6c", 0, 0, 0.2148]], "relaxed_in": "r²SCAN+rVV10", "starting_structure": "a measured one from the Crystallography Open Database"}, "ground_state": {"method": "r²SCAN+rVV10", "program": "dft", "energy_above_hull_meV_per_atom": 0, "magnetic_order": "none"}, "notes_on_the_results": {"notes": ["No barrier is given for interstitial Te, since the learned potential PET-MAD lets the extra Te bond to another, as a neutral atom would and an ion wouldn't, so it may have missed the ion's own hops. So DFT had no sound path to calculate. The search ran in the learned potential PET-MAD, in a supercell of 80 atoms that repeats every 14.3 Å, with the crystal's lattice held. The interstitial and its saddles were then relaxed again in a cell of 320 atoms (22.3 Å), whose energies are given. The potential has no notion of charge. The interstitial can rest in several forms. Form A is a pair of Te atoms 2.70 Å apart that share one Te2 site. Form B, which is 0.32 eV higher, is at (0.33, 0.67, 0.17), with 2 Sb at 3.46 Å and 6 Te at 3.05 Å. Form C, which is 0.63 eV higher, is at (0.67, 0.33, 0.18), with 2 Te at 2.61 to 3.05 Å. Form D, which is 0.61 eV higher, is at (0.25, 0.09, 0.17), with 4 Sb at 3.95 to 4.28 Å, 2 Te at 2.68 to 2.80 Å and 4 more Te at 3.33 to 3.87 Å. Energies are counted from the interstitial's lowest form. The interstitial's lowest hops are one from form A to form A, of 1.08 Å along a, with its saddle at 0.03 eV; one from form A to form A, in which 2 atoms move together, by 0.89 and 0.89 Å, at 0.09 eV; one from form A to form A, in which 3 atoms move together, by 1.30, 1.18 and 1.18 Å, at 0.16 eV. Of 10 candidate hops, 3 were followed to a saddle. As the potential relaxes them, without DFT, the hops that it followed to a saddle cross the crystal in the ab plane at 0.16 eV. That figure doesn't count as a value. Every barrier, place, length and energy here, but the perfect crystal's, comes from structures that the learned potential relaxed and DFT didn't. In the supercell the potential has 0.16 eV for the saddle that limits its own easiest path, and on the same structures, with no atom moved, a second potential, PET-OMat, has 0.15 eV.", "The remaining notes are on the crystal's structure and ground state.", "Learned potentials relaxed some other structures of this formula and put them higher, and DFT didn't calculate them, so one may still be lower."]}, "run_times": {"this_calculation": ["The learned potential PET-MAD, relaxations and nudged elastic bands for an interstitial's hops (81 atoms, at least 3 paths, minima and saddles relaxed again with 321 atoms): 1.8 min on 16 vCPUs (Intel Xeon)."]}}